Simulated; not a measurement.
{"formula": "K4Cu3Br10", "space_group": "I4/mmm", "property": "lattice thermal conductivity", "of": {"temperature_K": 300}, "method": {"name": "harmonic phonons by finite displacements in r²SCAN+rVV10", "program": "Our DFT code for the forces and phonopy 4.13 for the interpolation, with our own scripts for the force constants and sums", "known_error": "In our tests of r²SCAN, 11 of 136 crystals with a measured structure had an imaginary mode, and in 7 crystals whose lowest mode was at 20i to 73i cm⁻¹, VASP's lay within 9 cm⁻¹ of it."}, "notes": ["The electrons are smeared by 0.15 eV, which weakens any anomaly that comes from the Fermi surface.", "The k-points can move a metal's low modes far: in our tests a denser mesh raised one by half in one metal, and made a large imaginary one real in another.", "The spectrum is that of this magnetic state, and weak moments that the real metal lacks could hide an instability.", "Wavevectors q are in the reciprocal axes of the conventional cell.", "The remaining notes are on the crystal's structure and ground state.", "Without a U, r²SCAN+rVV10 can turn an insulating oxide or halide with moments into a metal.", "r²SCAN+rVV10 can give a metal moments that are too large, or that the real one lacks, and can choose the wrong order."], "caution": "Some of these results are doubtful; see the notes after them.", "values": {"conductivity_W_per_m_K": null}, "structure": {"cell": {"a": 5.053, "c": 36.373}, "sites": [["K", "4e", 0, 0, 0.3003], ["K", "4e", 0, 0, 0.4315], ["Cu", "2a", 0, 0, 0], ["Cu", "4e", 0, 0, 0.1414], ["Br", "4c", 0, 0.5, 0], ["Br", "4e", 0, 0, 0.0695], ["Br", "4e", 0, 0, 0.2111], ["Br", "8g", 0, 0.5, 0.1376]], "relaxed_in": "r²SCAN+rVV10", "starting_structure": "a calculated one from the Alexandria database"}, "ground_state": {"method": "r²SCAN+rVV10", "program": "our DFT code", "energy_above_hull_meV_per_atom": 23, "magnetic_order": "ferrimagnetic", "kind_of_order_is_decided_in_this_method": false}, "notes_on_the_results": {"notes": ["No conductivity was calculated, since the Boltzmann equation needs every phonon to be real.", "The imaginary modes weren't calculated again with more k-points, although too few can make one where the bands are steep.", "There are imaginary modes at 2 of the 4 wavevectors that were calculated. The lowest calculated mode is 72i cm⁻¹ at q = (1/2, 1/2, 0). It has 100% of its kinetic energy on Br, and moves the atoms mostly perpendicular to c. Br moves furthest. So in r²SCAN the crystal would distort at 0 K, but that functional can invent such a mode in a magnetic metal. In our test it gave a stable ferromagnet (hcp Co) a mode of about 250i cm⁻¹ in two codes, where PBEsol has a real one at 266 cm⁻¹.", "The remaining notes are on the crystal's structure and ground state.", "The magnetic order is undecided, since the lowest states are too close to rank with confidence."]}, "run_times": {"this_property": ["Our DFT code, r²SCAN+rVV10 single point, 52 runs (spin-polarised): from 42 s (17 atoms, 200 k-points) to 13 min (34 atoms, 100 k-points) on 16 vCPUs, summing to 5.0 h.", "phonopy, phonon spectrum and thermal properties from given force constants (17 atoms): 2 s on 4 vCPUs (AMD EPYC).", "phonopy, phonon density of states from given force constants (17 atoms): 2 s on 4 vCPUs (AMD EPYC).", "Together these used 80 vCPU-hours."]}}